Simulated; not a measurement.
{"formula": "C13H11ClN2OPt", "space_group": "P-1", "property": "spin–orbit splittings at the band edges", "method": {"name": "r²SCAN with spin–orbit coupling", "program": "dft", "known_error": "In our tests on 11 semiconductors with no atom heavier than tellurium, r²SCAN's split-off energies were typically 5% under the measured ones (in Carrier and Wei, arXiv:cond-mat/0403409), while its gaps are usually too narrow, and its spin splittings have had only one test against measurement (Sakano et al., arXiv:1205.3005)."}, "notes": ["The bands, and so the gap, were made self-consistent with spin–orbit coupling, with no atom moved.", "The crystal has an inversion, which with time reversal keeps every level twofold, so no band's spins are split.", "Coordinates of k are in the reciprocal axes of the conventional cell."], "caution": "The crystal's structure or ground state is in some doubt; see the notes after the results.", "structure": {"cell": {"a": 7.055, "b": 8.403, "c": 10.127, "alpha": 83.53, "beta": 73.94, "gamma": 85.35}, "sites": [["N", "2i", 0.1209, 0.3828, 0.1777], ["N", "2i", 0.2819, 0.5376, 0.944], ["H", "2i", 0.0138, 0.3812, 0.3883], ["H", "2i", 0.0191, 0.0572, 0.7847], ["H", "2i", 0.0891, 0.8997, 0.5784], ["H", "2i", 0.1385, 0.0793, -0.0169], ["H", "2i", 0.2845, 0.3375, 0.8365], ["H", "2i", 0.274, 0.3718, 0.5502], ["H", "2i", 0.2865, 0.1626, 0.5919], ["H", "2i", 0.3672, 0.0009, 0.4043], ["H", "2i", 0.431, 0.5226, 0.6648], ["H", "2i", 0.488, 0.2759, 0.5897], ["H", "2i", 0.5129, 0.0327, 0.8439], ["Pt", "2i", 0.2179, 0.6051, 0.1288], ["C", "2i", 0.0152, 0.0677, 0.2041], ["C", "2i", 0.0353, 0.3107, 0.3016], ["C", "2i", 0.0209, 0.8468, 0.6816], ["C", "2i", 0.1039, 0.1428, 0.0746], ["C", "2i", 0.1546, 0.3005, 0.0627], ["C", "2i", 0.2459, 0.3902, 0.934], ["C", "2i", 0.3734, 0.6549, 0.843], ["C", "2i", 0.3728, 0.264, 0.5384], ["C", "2i", 0.3956, 0.7985, 0.8976], ["C", "2i", 0.4447, 0.6356, 0.7026], ["C", "2i", 0.4428, 0.0979, 0.3347], ["C", "2i", 0.4606, 0.2413, 0.3884], ["C", "2i", 0.4877, 0.9236, 0.8044], ["O", "2i", 0.3347, 0.8124, 0.0323], ["Cl", "2i", 0.1661, 0.6861, 0.3466]], "relaxed_in": "r²SCAN+rVV10", "starting_structure": "a measured one from the Crystallography Open Database"}, "values": {"r²SCAN_gap_without_the_coupling_eV": 1.07, "r²SCAN_gap_with_the_coupling_eV": 1.06, "valence_top_at": "zone-boundary point k = (0, 0.5, 0)", "conduction_bottom_at": "zone-boundary point k = (0, 0.5, 0)", "valence_spin_splitting_meV": 0, "valence_spin_splitting_coefficient_α_eV_Å": 0, "conduction_spin_splitting_meV": 0, "conduction_spin_splitting_coefficient_α_eV_Å": 0}, "ground_state": {"method": "r²SCAN+rVV10", "program": "dft", "energy_above_hull_meV_per_atom": 228, "magnetic_order": "none"}, "notes_on_the_results": {"notes": ["Without the coupling, neither edge is a threefold level that lies clear of the other bands, so no split-off energy is given.", "The remaining notes are on the crystal's structure and ground state.", "In our tests on crystals of molecules, so narrow a gap in r²SCAN+rVV10 was typically 25 to 40% narrower than HSE06's."]}, "run_times": {"this_property": ["r²SCAN single point, 2 runs (58 atoms): 6 s (18 k-points) and 12 s (72 k-points) on 16 vCPUs.", "r²SCAN single point with band energies, 2 runs (58 atoms, 18 k-points): 5 s (bands at 7 k-points) and 12 s (bands at 77 k-points) on 16 vCPUs (AMD EPYC).", "r²SCAN+SOC single point with band energies (58 atoms, 18 k-points, with a search for the band edges over many further k-points): 58 s on 16 vCPUs (Intel Xeon).", "Together these used 25 vCPU-minutes."]}}